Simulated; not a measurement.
{"formula": "PdInSn", "space_group": "F-43m", "property": "plasma frequency and Fermi velocity", "method": {"name": "r²SCAN", "program": "The DFT code and BoltzTraP2 26.3.1", "known_error": "In our tests on 28 metals, its plasma frequencies missed the measured ones by 13% in the median and were mostly too high, most of all in the magnets Fe and FeSn, at 1.7 and 2.6 times the measured."}, "notes": ["BoltzTraP2 interpolated the bands from 256 irreducible k-points. The sums over the Fermi surface are at 300 K, without spin–orbit coupling. The plasma frequency is Drude's, unscreened. All electrons are taken to have one mean free path λ, which isn't calculated. Correlations that make electrons heavier are left out."], "values": {"plasma_frequency_eV": 7.2, "rms_fermi_velocity_1e5_m_per_s": 11.4, "resistivity_times_mean_free_path_1e-16_ohm_m2": 11.4}, "structure": {"cell": {"a": 6.424}, "sites": [["Pd", "4a", 0, 0, 0], ["In", "4c", 0.25, 0.25, 0.25], ["Sn", "4d", 0.75, 0.75, 0.75]], "relaxed_in": "r²SCAN", "starting_structure": "a calculated one from the Alexandria database"}, "ground_state": {"method": "r²SCAN", "program": "dft", "energy_above_hull_meV_per_atom": 0, "magnetic_order": "none"}, "notes_on_the_results": {"notes": ["On their own k-mesh, these sums have 0.34 states per eV and atom at the Fermi level."]}, "run_times": {"this_property": ["r²SCAN single point with band energies, 5 runs (3 atoms, 9×9×9 k-mesh): from 7 s (bands at 47 k-points) to 18 s (bands at 320 k-points) on 4 vCPUs (AMD EPYC), summing to 62 s.", "BoltzTraP2, band interpolation and Boltzmann transport, 3 runs (3 atoms, 4 bands): from 9 s (47 irreducible k-points) to 10 s (120 irreducible k-points) on 4 vCPUs (AMD EPYC), summing to 28 s.", "Together these used 6.0 vCPU-minutes."]}}